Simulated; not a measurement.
{"formula": "Ta4Ru5Rh", "space_group": "C2/m", "property": "relaxed structure and formation energy", "method": {"name": "r²SCAN", "program": "dft", "known_error": "On alloys and other crystals with few anions or none in our tests, it missed measured formation enthalpies by 0.05 eV per atom and volumes by 1.5% on average. Its competing phases and elements may have used any of our builds. Put on one zero, their energies agreed within 0.13 meV per atom in nine of ten, but about one magnetic run in fifty ended in another state."}, "notes": ["A learned potential took the relaxation's first steps, and DFT finished it. No distortion of lower symmetry was looked for, except any that an order of spins or orbitals brings, so the crystal may be unstable against one.", "The values with spin–orbit coupling rest on a further run, with no atom moved. All the others leave it out.", "The hull is built from a list of measured and predicted phases of these elements, in the same method. Most of those were relaxed by a learned potential and then loosely by DFT, which in a few left the potential's cell as it was.", "In our tests the cohesive energies of 22 transition metals missed by 0.4 eV per atom on average, and a compound carries its elements' errors in proportion.", "The states at the Fermi level are averaged over about 0.1 eV.", "A label such as Ta1 counts that element's sites, in the structure's order.", "The formation energy is relative to bcc Ta, hcp Ru and fcc Rh.", "Our list of phases has no other structure of this formula, so none was compared."], "structure": {"cell": {"a": 14.285, "b": 4.204, "c": 5.438, "beta": 110.05}, "sites": [["Ta", "4i", 0.1977, 0, 0.6308], ["Ta", "4i", 0.4152, 0, 0.1504], ["Ru", "2a", 0, 0, 0], ["Ru", "4i", 0.2051, 0, 0.1231], ["Ru", "4i", 0.3858, 0, 0.6412], ["Rh", "2c", 0, 0, 0.5]], "relaxed_in": "r²SCAN", "before_relaxation": {"source": "a calculated one from the Alexandria database", "space_group": "C2/m", "cell": {"a": 14.387, "b": 4.23, "c": 5.477, "beta": 109.86}, "sites": [["Ta", "4i", 0.1981, 0, 0.6318], ["Ta", "4i", 0.4152, 0, 0.1511], ["Ru", "2a", 0, 0, 0], ["Ru", "4i", 0.2048, 0, 0.1226], ["Ru", "4i", 0.3859, 0, 0.6416], ["Rh", "2c", 0, 0, 0.5]]}}, "values": {"formation_energy_eV_per_atom": -0.439, "energy_above_hull_meV_per_atom": 5, "cohesive_energy_eV_per_atom": 7.31, "band_gap_eV": 0.0, "states_at_fermi_level_per_eV_per_atom": 0.44, "unenhanced_sommerfeld_coefficient_mJ_per_K2_per_mol_of_atoms": 1.04, "density_g_per_cm3": 14.42, "volume_Å3_per_atom": 15.34, "magnetic_order": "none", "formation_energy_with_spin_orbit_eV_per_atom": -0.445, "band_gap_with_spin_orbit_eV": 0.0, "states_at_fermi_level_with_spin_orbit_per_eV_per_atom": 0.43, "dimensions_of_bonding": 3, "is_polar": false, "nearest_neighbours_Å": {"Ta–Ru": 2.61, "Ta–Rh": 2.67}, "neighbours": {"Ta1": "7 Ru at 2.61 to 2.80 Å, 1 Rh at 2.67 Å and 5 Ta (2 at 3.12, 2 at 3.18 and 1 at 3.41 Å)", "Ta2": "8 Ru at 2.65 to 2.95 Å, 2 Rh at 2.81 Å and 4 Ta (2 at 3.12, 1 at 3.35 and 1 at 3.41 Å)", "Ru1": "4 Ta at 2.69 Å, 2 Rh at 2.72 Å and 6 Ru (2 at 2.77 and 4 at 2.95 Å) [cuboctahedron]", "Ru2": "7 Ta at 2.62 to 2.95 Å and 6 Ru at 2.77 to 3.10 Å", "Ru3": "6 Ta at 2.61 to 2.84 Å, 2 Rh at 2.92 Å and 5 Ru (2 at 2.95, 2 at 2.98 and 1 at 3.10 Å)", "Rh": "6 Ta (2 at 2.67 and 4 at 2.81 Å) and 6 Ru (2 at 2.72 and 4 at 2.92 Å) [cuboctahedron]"}, "lowest_mixture_of_other_formulas": [{"formula": "Ta3Ru5", "space_group": "Pbam", "share_of_atoms": 0.533, "formation_energy_eV_per_atom": -0.401, "structure_is_by_analogy": true}, {"formula": "TaRu", "space_group": "P2/m", "share_of_atoms": 0.333, "formation_energy_eV_per_atom": -0.429, "structure_is_from": "our own calculations"}, {"formula": "TaRh3", "space_group": "Pm-3m", "share_of_atoms": 0.133, "formation_energy_eV_per_atom": -0.649, "structure_is_from": "the Materials Project"}], "energy_above_that_mixture_meV_per_atom": 5}, "notes_on_the_results": {"notes": ["The relaxed crystal is itself among the listed phases, one from Alexandria.", "No lower state came from starting with parallel or opposed spins."]}, "run_times": {"relaxation_and_ground_state": ["The learned potential PET-MAD, first guess at the structure, which DFT may not use (10 atoms): 10 s on 4 vCPUs (AMD EPYC).", "r²SCAN single point, 5 runs (10 atoms): from 15 s (240 k-points, light settings) to 21 s (72 k-points, spin-polarised) on 4 vCPUs (AMD EPYC), summing to 86 s.", "r²SCAN single point, 8 runs: from 10 s (10 atoms, 200 k-points, spin-polarised, light settings) to 44 s (20 atoms, 120 k-points, spin-polarised, light settings) on 16 vCPUs, summing to 2.5 min.", "r²SCAN relaxation (10 atoms, 243 k-points, 6 steps): 14 s on 16 vCPUs (AMD EPYC).", "r²SCAN single point with band energies (10 atoms, 315 k-points, bands at 433 k-points): 15 s on 16 vCPUs (AMD EPYC).", "r²SCAN single point with density of states (10 atoms, 144 k-points, 1,152-point k-mesh for the density of states): 16 s on 16 vCPUs (AMD EPYC).", "r²SCAN+SOC single point with density of states (10 atoms, 144 k-points, 1,152-point k-mesh for the density of states): 43 s on 16 vCPUs (AMD EPYC).", "Together these used 71 vCPU-minutes."]}}